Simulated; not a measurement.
{"formula": "Al2CS", "space_group": "P-4m2", "property": "electric field gradients and quadrupole couplings", "method": {"name": "r²SCAN", "program": "dft", "known_error": "In our tests on 74 crystals, 83 quadrupole couplings of various elements lay typically 10% from the measured ones, and within 25% four times in five, though small ones can be far off."}, "notes": ["The gradients are for atoms at rest. Vzz is the tensor's principal value of largest size. A coupling is the size of eQVzz/h, for the isotope's tabulated quadrupole moment Q (Stone, IAEA, INDC(NDS)-0833, 2021)."], "caution": "The crystal's structure or ground state is in some doubt; see the notes after the results.", "values": {"sites": {"Al": {"Vzz_1e21_V_per_m2": -5.76, "asymmetry": 0.59, "Vzz_axis": "at right angles to c", "isotope": "27Al", "quadrupole_coupling_size_MHz": 20.4, "highest_NQR_line_MHz": 5.78}, "C": {"Vzz_1e21_V_per_m2": -0.67, "asymmetry": 0.0}, "S": {"Vzz_1e21_V_per_m2": 4.33, "asymmetry": 0.0, "isotope": "33S", "quadrupole_coupling_size_MHz": 7.27, "highest_NQR_line_MHz": 3.63}}}, "structure": {"cell": {"a": 3.443, "c": 5.131}, "sites": [["Al", "2g", 0, 0.5, 0.1885], ["C", "1a", 0, 0, 0], ["S", "1c", 0.5, 0.5, 0.5]], "relaxed_in": "r²SCAN", "starting_structure": "a calculated one from the Open Quantum Materials Database"}, "ground_state": {"method": "r²SCAN", "program": "dft", "energy_above_hull_meV_per_atom": 48, "magnetic_order": "none"}, "notes_on_the_results": {"notes": ["By Löwdin's projections, Al's p orbital along the axis of Vzz holds 0.58 electrons, and the two across it 0.48 each on average. These counts move charge from anions to cations, so they compare only between sites with like neighbours, and to about 0.03 electron. In our tests an imbalance of under 0.2 electron followed the gradient poorly.", "The remaining notes are on the crystal's structure and ground state.", "The crystal lies 48 meV per atom above another structure of this formula, one from OQMD in space group I-42d.", "At its size, the gap in r²SCAN is typically 20 to 40% too narrow, by our tests, and can be under half the real one."]}, "run_times": {"this_property": ["r²SCAN single point with electric field gradients (4 atoms, 640 k-points): 4 s on 4 vCPUs (AMD EPYC).", "r²SCAN single point (4 atoms, 640 k-points): 3 s on 4 vCPUs (AMD EPYC).", "Together these used 28 vCPU-seconds."]}}